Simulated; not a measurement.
{"fragment": "IrO(CH2CHCHCH2)", "formula": "IrC4H6O", "face": "Ir(211)", "about": "Part of a network of reactions for the thermal atomic layer deposition of Ir on itself. The slab was cut from the crystal at rev-vdW-DF2's lattice (a = 3.859 Å), and is 8.5 Å thick, with its lowest 50% of atoms held. It has (111) terraces three atoms wide, between (100) steps. In rev-vdW-DF2's tests of this slab with Cl, CO and an adatom, a finer k-mesh than the energies' moved an energy of adsorption by up to 0.008 eV (0.4%), a wider cell (where the site was the same) by 0.009 eV (0.5%), and more held layers by 0.02 eV (1.2%), where the percentages are of those energies' mean size.", "method": "Plane-wave PAW DFT. rev-vdW-DF2 made the structures and vibrations, from starts that learned potentials proposed, and r²SCAN+rVV10, optB88-vdW and RPBE are single points on those structures. optB88-vdW is close kin to rev-vdW-DF2, so their agreement shows little, and RPBE has no dispersion, so it binds large fragments too weakly. A star marks what is adsorbed. Each fragment is alone in its cell on a clean face, where a film that grows is crowded and rough. Energies are electronic, with no zero-point energy unless they say so. The slab is Ir72, with its lowest 36 atoms held, in a cell of 1.09 nm² by 25 Å, with a dipole correction. Its k-mesh is 2×2 shifted for structures and 3×3 shifted for energies, which are extrapolated from a Gaussian smearing of 0.2 eV. Each energy had a search for lower electronic states. rev-vdW-DF2's also tested for a magnet, and the other methods have spin only where it found one. Free molecules and solids were relaxed in rev-vdW-DF2 too, in cells and meshes of their own, and each method has one cutoff for them and the slab. Atoms count as bonded within 1.22 times the sum of their covalent radii plus 0.1 Å, and hollows of different stacking aren't told apart. Wavenumbers are with the slab held still, so by the reduced mass the stretch of a bond to one of its atoms is too low, by up to about half where that atom is much the lighter.", "search": "The learned potential PET-MAD relaxed 112 starts, which were made by docking it at random sites. It then tried 96 changes to the lowest. Another learned potential relaxed 144 more starts. DFT relaxed 6 of the proposed structures. Its state came from none of those searches' starts, but from a second search or a saddle's descent.", "known_errors": ["Against 9 binding energies of H, O and small molecules on Ru, Rh and Ir, derived from measurements, the mean absolute error was 0.33 eV (29% of the mean size) in rev-vdW-DF2, 0.49 (43%) in r²SCAN+rVV10, 0.33 (29%) in optB88-vdW and 0.29 (25%) in RPBE. In rev-vdW-DF2, all of them were too strong. RPBE's error is mostly that of NH₃ and two alkanes, which it binds too weakly or not at all. In rev-vdW-DF2, 7 differences between them of over 0.2 eV (0.61 on average) were 25% off, and 100% had the right sign. So rev-vdW-DF2 missed our pass mark (0.2 eV and 25%, with differences under 50% off and 85% right in sign). Trends between faces are barely tested. No measured case had a halogen, a precursor or a large ligand, or was on Mo or a compound.", "In all 26 whole reactions that were checked against tabulated enthalpies (of metal halides, carbonyls and RuO₄), all four methods put the way from the gaseous precursor to the film too far uphill, by a mean 1.6 to 1.9 eV a molecule (47% to 57% of the mean size). Their spread doesn't show this error, and how it's shared among the steps is unknown.", "A random 75 early fragments were searched again, about three times as hard and from another seed. In rev-vdW-DF2 that found a state over 0.1 eV lower (3% of a mean formation energy) in 6 of them, by at most 0.8 eV. The larger ones among them had had about 50 to 65 starts on PET-MAD, where later ones have 112."], "first_starts_that_became_something_else_on_PET-MAD": {"Ir(CH2CHCHCH2)* + O*": 6, "IrO(CH2CHCCH2)* + H*": 3, "IrO(CH2CHCHCH)* + H*": 2}, "formation_energy_eV": {"reaction": "Ir(solid) + 4 CH4(g) + H2O(g) → IrO(CH2CHCHCH2)* + 6 H2(g)", "rev-vdW-DF2": 2.38, "r²SCAN+rVV10": 2.56, "optB88-vdW": 2.37, "RPBE": 4.14, "range": "1.77 eV, 62% of their mean size (0.19 eV without RPBE)", "signs": "agree"}, "in_rev-vdW-DF2": {"bonded": "Ir to 5 Ir; C to 1 Ir (×2); O to 1 Ir", "bonds_to_the_slab_Å": {"Ir1–Ir(s)": [2.62, 2.65, 2.68, 2.7, 2.74], "C7–Ir(s)": [2.2], "C9–Ir(s)": [2.1], "O12–Ir(s)": [1.91]}, "own_bonds_Å": {"Ir1–C2": 2.15, "Ir1–C5": 2.17, "C2–C5": 1.42, "C5–C7": 1.48, "C7–C9": 1.49, "Ir1–O12": 1.98}, "bader_charge_e": -0.4, "bader_charges_e": {"Ir1": 0.43, "C2": -0.1, "C5": -0.07, "C7": -0.08, "C9": -0.13, "O12": -0.74}, "work_function_eV": {"clean": 5.53, "with_it": 4.95}, "d_band_centre_of_the_bonded_atoms_when_clean_eV": -2.07, "largest_move_of_a_slab_atom_Å": 0.16, "wavenumbers_cm-1": "92 104 111 123 146 173 186 288 336 398 417 471 515 560 589 646 774 823 876 925 942 995 1012 1065 1162 1185 1240 1377 1385 1449 2935 2945 2990 3012 3019 3108", "poses_and_their_eV_above_it_on_the_structures_mesh": [["Ir to 5 Ir; C to 1 Ir (×2); O to 1 Ir", 0.0], ["Ir to 5 Ir; C to 1 Ir (×3); O to 1 Ir", 0.34], ["Ir to 5 Ir; C to 1 Ir (×2); O to 2 Ir", 0.5], ["Ir to 5 Ir; C to 1 Ir (×2); O to 1 Ir", 0.54], ["Ir to 5 Ir; C to 1 Ir (×2); O to 1 Ir", 0.58], ["Ir to 5 Ir; C to 1 Ir (×2); O to 1 Ir", 0.6]], "structure_Å": "Ir1 0.00 0.00 0.83; C2 0.85 -0.05 2.80; H3 0.05 -0.27 3.51; H4 1.45 0.83 3.02; C5 1.43 -1.10 2.04; H6 2.45 -0.96 1.66; C7 0.95 -2.50 2.00; H8 0.09 -2.70 2.67; C9 1.98 -3.57 1.96; H10 1.76 -4.42 2.62; H11 3.01 -3.21 2.11; O12 -1.75 -0.18 1.74; Ir(s) 1.22 -0.84 -1.37; Ir(s) -0.93 0.93 -1.44; Ir(s) 1.51 1.72 -0.62; Ir(s) -2.43 -0.86 0.10; Ir(s) -0.17 -2.64 0.10; Ir(s) 1.82 -4.38 0.04"}, "run_times": ["a search for a fragment's poses with the learned potential PET-MAD (84 atoms): 1,074 s on 16 vCPUs (Intel Xeon).", "relaxations with a learned potential, and not DFT (84 atoms): 27 s on one shared H100.", "rev-vdW-DF2 relaxation of a slab, 7 runs (72 to 84 atoms): 37 to 421 s each on 16 vCPUs (AMD EPYC, Intel Xeon).", "rev-vdW-DF2 single point on a slab, with a search for lower electronic states, 3 runs (72 to 84 atoms): 23 to 337 s each on 16 vCPUs (AMD EPYC).", "r²SCAN+rVV10 single point on a slab, with a search for lower electronic states, 2 runs (72 to 84 atoms): 120 to 603 s each on 16 vCPUs (AMD EPYC, Intel Xeon).", "optB88-vdW single point on a slab, with a search for lower electronic states, 2 runs (72 to 84 atoms): 48 to 68 s each on 16 vCPUs (AMD EPYC).", "RPBE single point on a slab, with a search for lower electronic states, 2 runs (72 to 84 atoms): 37 to 133 s each on 16 vCPUs (AMD EPYC, Intel Xeon).", "rev-vdW-DF2 force constants of an adsorbate by finite differences in the DFT code, 2 runs (84 atoms): 695 to 914 s each on 16 vCPUs (AMD EPYC, Intel Xeon)."]}